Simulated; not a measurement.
{"title": "Ga(CH₃)₃(g) → Ga(CH₃)₂* + CH₃*, at two bonded surface atoms (bare Ga and bare As) on In₀.₅Ga₀.₅As(110)", "sort": "dissociative adsorption", "process": "epitaxy on In₀.₅Ga₀.₅As from the vapour, or its doping, pretreatment or contamination", "equation": "Ga(CH₃)₃(g) → Ga(CH₃)₂* + CH₃*", "surface": "In₀.₅Ga₀.₅As(110): unreconstructed, and the face of cleavage rather than the usual one of growth. It is clean. The site is two bonded surface atoms (Ga and As), which are bare. In the equation, * marks a group on the surface.", "molecules": ["trimethylgallium"], "series": [{"series": "dissociative adsorption, as the crystal changes (reaction: Ga(CH₃)₃(g) → Ga(CH₃)₂* + CH₃*; face: (110); cover of the other sites: none; site: two bonded surface atoms)", "what_changes": "the crystal", "here": "In₀.₅Ga₀.₅As, at two bonded surface atoms (bare Ga and bare As)"}, {"series": "dissociative adsorption, as the reaction changes (crystal: In₀.₅Ga₀.₅As; face: (110); cover of the other sites: none; at two bonded surface atoms (bare Ga and bare As))", "what_changes": "the reaction", "here": "Ga(CH₃)₃(g) → Ga(CH₃)₂* + CH₃*"}], "method": {"slab": "The slab has 5 atomic layers, and was built at the weighted mean of the r²SCAN+rVV10 lattice constants of GaAs and InAs. Its atoms are in one fixed random arrangement, apart from the site's, and other arrangements would give other values. Its lowest layer is held, as is the underside's ending of H. The top's reconstruction and cover were chosen, and weren't tested against others. For this record DFT relaxed all but the 24 held atoms of the slab's 72 (Ga₁₅In₁₅As₃₀H₁₂), in a periodic cell of 12.44 by 11.73 Å at 90° (1.46 nm²) that is 27.5 Å high.", "dft": "Plane-wave PAW DFT in our DFT code, with a cutoff of 510 eV (around which the plane waves fade out), a 2×2 mesh of k-points shifted from Γ by 0.5 and 0.5 of a step, Gaussian smearing of 0.02 eV and a dipole correction. Each gas is one molecule in a box, at the same cutoff. Structures were converged on r²SCAN+rVV10's own forces, to 0.03 eV/Å unless a doubt says otherwise, by our optimiser, in which a learned potential only chooses the next point. Each energy is then a single point with a search for lower electronic states, magnetic ones included. The values in HSE06-D3(BJ), rev-vdW-DF2, RPBE and ωB97M-V are such single points on r²SCAN+rVV10's structures, and not those methods' own minima or saddles. RPBE has no dispersion term, so can put a state that dispersion binds, as it does a large adsorbed molecule, far too high.", "search": "Paths were searched with the potential PET-MAD (PET-MAD-S 1.6, learned from r²SCAN without spin), with D3(BJ) added. From 2 choices of reacting atoms it relaxed 291 poses with the bonds half made, tried to climb from 33 of them to saddles, and drove the bonds from 30 other starts, and found 33 paths, repeats included. The choices were of these sorts: Ga(CH₃)₂ goes to the Ga atom and CH₃ to the As atom; Ga(CH₃)₂ goes to the As atom and CH₃ to the Ga atom. One of the lowest paths was then tried in DFT. A path, or another reaction altogether, may exist.", "zero_point_terms": "They are harmonic, from the vibrations of 19 atoms at and around the reacting bonds, with all the others held. Each is for r²SCAN+rVV10's own states, and needn't suit a method whose value is between others.", "warnings": "The optimiser's points go through the program's interface for dynamics, which can warn of a trajectory's energy whenever the search jumps to an unrelated structure. A real change of electronic state at a given structure shows against its single point, and is then listed as a doubt."}, "known_errors": ["This sort of step missed our check against measurements. Against 3 measured activation energies of hydrides' and HCl's sticking on Si(001) and Ge(001), with zero-point terms added and the lowest of our mechanisms for each, r²SCAN+rVV10 was off by 0.33 eV on average (98% of their mean size), and too low in each. On the same structures the error was 0.26 eV (77%) in HSE06-D3(BJ), 0.21 eV (62%) in rev-vdW-DF2, 0.19 eV (57%) in RPBE. An apparent activation energy of sticking is only a rough measure of the saddle's energy from the gas.", "In 94 random steps of this kind, a second search with two to four times the tries found a path more than 0.1 eV lower, or one with no barrier, in 6, where barriers averaged 1.0 eV. Six slower ones hadn't ended, and neither search can find a mechanism that wasn't among its routes.", "On our structures, mostly of non-metals, VASP's single points repeated 133 of r²SCAN+rVV10's barriers to 0.008 eV on average (1% of their mean size), and 159 reaction energies to 0.012 eV (1%). A finer k-mesh moved such values by under 0.01 eV on average (under 1%), and by 0.17 eV at most.", "Energies are electronic ones, extrapolated to no smearing, with no zero-point, thermal or entropy terms and no spin–orbit coupling. They hold for this slab and coverage, and the slab's size wasn't varied for this case."], "reacting_bonds": {"where_the_product's_search_began": "Ga(CH₃)₂ goes to the As atom and CH₃ to the Ga atom", "bonds_to_form": ["Ga73–As4", "C74–Ga8"], "bonds_to_break": ["Ga73–C74"]}, "outcome": "No path for this step was found, so the barrier is unknown. One search ended thus: “The path has a hump, at which no saddle was found.” The product is the lowest that a separate search with the potential found, relaxed by DFT.", "values": [{"quantity": "barrier", "definition": "No path was found.", "eV": null}, {"quantity": "adsorption energy", "definition": "The energy of the adsorbed complex less that of the reactants apart. It's negative where the gas binds, before it reacts. Only places near the reacting sites were searched.", "eV": {"r²SCAN+rVV10": -1.05, "HSE06-D3(BJ)": -1.2, "rev-vdW-DF2": -0.8, "RPBE": 0.2, "ωB97M-V": -1.0}, "agreement": "The slab's 4 methods with dispersion agree on the sign, and span 0.40 eV, or 38% of r²SCAN+rVV10's value. RPBE, without dispersion, has the opposite sign to r²SCAN+rVV10.", "zero_point_term_to_add_eV": {"r²SCAN+rVV10": 0.05}}, {"quantity": "reaction energy", "definition": "The energy of the surface after the step less that of the reactants apart. It's negative where the step releases energy.", "eV": {"r²SCAN+rVV10": -1.34, "HSE06-D3(BJ)": -1.56, "rev-vdW-DF2": -1.08, "RPBE": -0.04, "ωB97M-V": -1.4}, "agreement": "The slab's 4 methods with dispersion agree on the sign, and span 0.48 eV, or 36% of r²SCAN+rVV10's value. RPBE, without dispersion, has the same sign as r²SCAN+rVV10.", "zero_point_term_to_add_eV": {"r²SCAN+rVV10": 0.05}}], "states": {"about": "All of these are r²SCAN+rVV10's, unless a key names another method. An atom's number is its place in the cell, and a bonded neighbour is any atom within about 1.3 times the sum of the covalent radii, which at a saddle can be a mere contact. Energies count from the surface before the step, with any arriving gas far away. A slab's gap and edges are those of the whole thin slab at its k-points, surface states and underside included, so they aren't the material's own. Those points omit Γ, so they can overstate even the slab's gap, and serve only to compare states. Where a molecule has no bound empty level, its LUMO is a state of its box. The dipole is the whole cell's, and is positive where its positive end is on top.", "in_order": [{"state": "the surface before the step", "is": "a minimum", "bonded_neighbours_Å": {"As4": "Ga8 2.42, In7 2.58, In16 2.65", "Ga8": "As4 2.42, As5 2.43, As20 2.44"}, "bader_charges_e": {"As4": -0.66, "Ga8": 0.66}, "gap_eV": {"r²SCAN+rVV10": 1.71, "HSE06-D3(BJ)": 2.08}, "band_edges_from_the_vacuum_eV": {"r²SCAN+rVV10": {"highest_filled": -5.39, "lowest_empty": -3.68}, "HSE06-D3(BJ)": {"highest_filled": -5.55, "lowest_empty": -3.47}}, "dipole_e_Å": 0.03}, {"state": "the arriving gas", "is": "a molecule of GaC₃H₉", "lengths_Å": {"Ga73–C74": 1.96}, "bonded_neighbours_Å": {"Ga73": "C78 1.96, C74 1.96, C82 1.96", "C74": "H76 1.09, H77 1.09, H75 1.09, Ga73 1.96"}, "bader_charges_e": {"Ga73": 1.31, "C74": -0.41}, "homo_lumo_gap_eV": {"r²SCAN+rVV10": 5.45, "HSE06-D3(BJ)": 6.18}}, {"state": "the adsorbed complex", "is": "a minimum off the path, the lowest that was found with the gas whole, which may lie at another site", "energy_eV": -1.05, "lengths_Å": {"Ga73–C74": 1.99, "Ga73–As4": 2.65, "H81–Ga1": 2.12}, "bonded_neighbours_Å": {"Ga1": "As13 2.44, As12 2.45, As10 2.45", "As4": "Ga8 2.43, Ga73 2.65, In7 2.59, In16 2.67", "Ga73": "C82 1.96, C74 1.99, C78 2.04, As4 2.65", "C74": "H77 1.09, H76 1.10, H75 1.10, Ga73 1.99", "H81": "C78 1.09"}, "bader_charges_e": {"Ga1": 0.76, "As4": -0.79, "Ga73": 1.26, "C74": -0.41, "H81": -0.05, "sum over the atoms from the gas": -0.09}, "gap_eV": {"r²SCAN+rVV10": 1.79, "HSE06-D3(BJ)": 2.17}, "dipole_e_Å": 0.09}, {"state": "the surface after the step", "is": "a minimum", "energy_eV": -1.34, "lengths_Å": {"Ga73–As4": 2.41, "C74–Ga8": 1.97, "Ga73–C74": 4.9}, "bonded_neighbours_Å": {"As4": "Ga73 2.41, Ga8 2.55, In7 2.59, In16 2.67", "Ga8": "C74 1.97, As5 2.46, As20 2.51, As4 2.55", "Ga73": "C82 1.96, C78 1.96, As4 2.41", "C74": "H77 1.09, H75 1.09, H76 1.09, Ga8 1.97"}, "bader_charges_e": {"As4": -0.84, "Ga8": 0.93, "Ga73": 1.13, "C74": -0.39, "sum over the atoms from the gas": -0.07}, "gap_eV": {"r²SCAN+rVV10": 1.8, "HSE06-D3(BJ)": 2.18}, "band_edges_from_the_vacuum_eV": {"r²SCAN+rVV10": {"highest_filled": -5.03, "lowest_empty": -3.23}, "HSE06-D3(BJ)": {"highest_filled": -5.22, "lowest_empty": -3.04}}, "dipole_e_Å": 0.32}]}, "structures": {"about": "Positions in Å of the reacting groups and the atoms that hold them, with the vacuum along +z. The slab is periodic in its plane, so two bonded atoms may be printed a cell apart. The minima and saddles are r²SCAN+rVV10's.", "the surface before the step": "As4 2.25 4.26 16.02; As5 6.07 4.12 15.88; In7 0.05 5.42 15.34; Ga8 4.17 5.46 15.18; In16 2.09 2.89 13.75; As20 4.16 7.41 13.71", "the surface after the step": "As4 2.26 4.43 15.75; As5 6.09 4.09 15.90; In7 -0.10 5.41 15.33; Ga8 4.38 5.85 15.76; In16 2.10 2.86 13.60; As20 4.18 7.36 13.76; Ga73 2.18 2.46 17.14; C74 4.28 6.88 17.44; H75 3.41 7.55 17.43; H76 4.19 6.20 18.29; H77 5.18 7.48 17.56; C78 3.84 1.69 17.84; H79 3.68 0.67 18.19; H80 4.66 1.74 17.12; H81 4.17 2.29 18.70; C82 0.44 1.70 17.62; H83 -0.29 1.78 16.81; H84 0.55 0.66 17.93; H85 0.03 2.27 18.46"}, "run_times": ["relaxations with the learned potential PET-MAD and D3(BJ) (72 atoms): 28 s on 8 vCPUs (AMD EPYC).", "search for the step's paths with the learned potential PET-MAD and D3(BJ), 2 runs (85 atoms): 621 to 2,518 s each on 16 vCPUs (AMD EPYC, Intel Xeon).", "r²SCAN+rVV10 relaxation in our DFT code, with the learned potential PET-MAD choosing the steps, 8 runs (72 to 85 atoms): 98 to 192 s each on 16 vCPUs (AMD EPYC).", "r²SCAN+rVV10 single point in our DFT code, with a search for lower electronic states, 8 runs (72 to 85 atoms): 139 to 652 s each on 16 vCPUs (AMD EPYC, AMD EPYC 9755, Intel Xeon, Intel Xeon 6975P-C).", "r²SCAN+rVV10 relaxation of a molecule in our DFT code, with the learned potential PET-MAD choosing the steps (13 atoms): 19 s on 8 vCPUs (AMD EPYC).", "r²SCAN+rVV10 single point of a molecule in our DFT code, with a search for lower electronic states (13 atoms): 30 s on 8 vCPUs (AMD EPYC).", "r²SCAN+rVV10 search for saddles and their ends in our DFT code, with the learned potential PET-MAD choosing the steps, 2 runs (85 atoms): 4,991 to 10,401 s each on 16 vCPUs (AMD EPYC, Intel Xeon).", "search for the lowest product with the learned potential PET-MAD and D3(BJ) (85 atoms): 293 s on 16 vCPUs (AMD EPYC).", "rev-vdW-DF2 single point of a molecule in our DFT code, with a search for lower electronic states (13 atoms): 15 s on 8 vCPUs (AMD EPYC).", "RPBE single point of a molecule in our DFT code, with a search for lower electronic states (13 atoms): 14 s on 8 vCPUs (AMD EPYC).", "HSE06-D3(BJ) single point of a molecule in our DFT code, with a search for lower electronic states (13 atoms): 25 s on 8 vCPUs (AMD EPYC).", "ωB97M-V single point of a molecule in our DFT code, with a search for lower electronic states (13 atoms): 55 s on 8 vCPUs (AMD EPYC).", "rev-vdW-DF2 single point in our DFT code, with a search for lower electronic states, 4 runs (72 to 85 atoms): 158 to 289 s each on 16 vCPUs (AMD EPYC, AMD EPYC 9755, Intel Xeon, Intel Xeon Platinum 8488C).", "RPBE single point in our DFT code, with a search for lower electronic states, 4 runs (72 to 85 atoms): 125 to 336 s each on 16 vCPUs (AMD EPYC, Intel Xeon, Intel Xeon 6975P-C, Intel Xeon Platinum 8124M).", "HSE06-D3(BJ) single point in our DFT code, with a search for lower electronic states, 4 runs (72 to 85 atoms): 24 to 31 s each on one H100.", "ωB97M-V single point in our DFT code, with a search for lower electronic states, 4 runs (72 to 85 atoms): 78 to 84 s each on one H100.", "r²SCAN+rVV10 force constants by finite differences in our DFT code, 4 runs (72 to 85 atoms): 1,552 to 4,753 s each on 16 vCPUs (AMD EPYC 9755, Intel Xeon, Intel Xeon 6975P-C).", "r²SCAN+rVV10 force constants by finite differences in our DFT code (13 atoms): 217 s on 8 vCPUs (AMD EPYC)."]}